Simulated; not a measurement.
{"formula": "Ca3Gd4O9", "space_group": "R3", "property": "electronic permittivity and Born charges", "method": {"name": "HSE06 perturbation theory, with the ions held, on the structure from r²SCAN, in its magnetic order", "program": "dft", "known_error": "In our tests of HSE06 on 15 magnetic insulators, beside four in which it gave no value or didn't finish, the electronic permittivity was typically 6% from the measured one, and no crystal's mean error was much over 10%, except in two compounds of Eu, whose values were 20 and 51% too high."}, "notes": ["The indices and the reflectance, at normal incidence, hold well below the gap and above the vibrations, and the polarisability is by Clausius and Mossotti's relation. A single permittivity is a mean over directions, and the single index and the reflectance follow from the mean electronic permittivity. The principal indices are listed lowest first, and the birefringence is their spread.", "Tensors have x along a and y in the plane of a and b, and a Born tensor is that of the atom at its site's listed position, with a row for each direction of the field. An element's sites are numbered in the structure's order.", "The structure's stability wasn't tested in HSE06.", "The remaining notes are on the crystal's structure and ground state.", "The gap in r²SCAN is typically 20 to 30% too narrow, by our tests.", "r²SCAN can choose the wrong magnetic order, or give one to a crystal that really has none."], "caution": "The crystal's structure or ground state is in some doubt; see the notes after the results.", "values": {"electronic_permittivity": 3.57, "refractive_index": 1.89, "principal_refractive_indices": [1.887, 1.887, 1.892], "birefringence": 0.005, "reflectance_below_the_gap": 0.095, "electronic_polarisability_Å3_per_formula_unit": 27.6, "electronic_permittivity_tensor": [[3.56, 0, 0], [0, 3.56, 0], [0, 0, 3.58]], "born_charges_e": [{"site": "Ca1", "mean": 2.38, "tensor": [[2.43, 0.05, 0], [-0.05, 2.43, 0], [0, 0, 2.26]]}, {"site": "Ca2", "mean": 2.33, "tensor": [[2.49, -0.03, 0], [0.03, 2.49, 0], [0, 0, 2.02]]}, {"site": "Ca3", "mean": 2.36, "tensor": [[2.51, -0.04, 0], [0.04, 2.51, 0], [0, 0, 2.04]]}, {"site": "Gd1", "mean": 3.95, "tensor": [[3.64, -0.24, 0], [0.24, 3.64, 0], [0, 0, 4.56]]}, {"site": "Gd2", "mean": 3.56, "tensor": [[3.36, -0.11, 0], [0.11, 3.36, 0], [0, 0, 3.97]]}, {"site": "Gd3", "mean": 3.51, "tensor": [[3.64, 0.11, 0], [-0.11, 3.64, 0], [0, 0, 3.25]]}, {"site": "Gd4", "mean": 3.89, "tensor": [[3.85, 0.26, 0], [-0.26, 3.85, 0], [0, 0, 3.97]]}, {"site": "O1", "mean": -2.44, "tensor": [[-2.7, -0.43, 0.31], [-0.44, -2.17, 0.56], [0.21, 0.55, -2.44]]}, {"site": "O2", "mean": -2.47, "tensor": [[-2.07, -0.01, -0.17], [-0.02, -2.88, -0.7], [-0.17, -0.78, -2.45]]}, {"site": "O3", "mean": -2.42, "tensor": [[-2.65, 0.41, -0.39], [0.42, -2.13, 0.45], [-0.38, 0.51, -2.46]]}]}, "structure": {"cell": {"a": 5.839, "c": 25.449}, "sites": [["Ca", "3a", 0, 0, 0], ["Ca", "3a", 0, 0, 0.1812], ["Ca", "3a", 0, 0, 0.5652], ["Gd", "3a", 0, 0, 0.3083], ["Gd", "3a", 0, 0, 0.4352], ["Gd", "3a", 0, 0, 0.7425], ["Gd", "3a", 0, 0, 0.8732], ["O", "9b", 0.023, 0.6506, 0.0372], ["O", "9b", 0.0411, 0.3372, 0.9236], ["O", "9b", 0.0436, 0.7079, 0.485]], "relaxed_in": "r²SCAN", "starting_structure": "a guess, made by putting other elements into a known structure and scaling its cell"}, "ground_state": {"method": "r²SCAN", "program": "dft", "energy_above_hull_meV_per_atom": 143, "magnetic_order": "antiferromagnetic", "kind_of_order_is_decided_in_this_method": false}, "notes_on_the_results": {"notes": ["The remaining notes are on the crystal's structure and ground state.", "The crystal's relaxation moved far from the starting structure.", "The magnetic order is undecided, since the lowest states are too close to rank with confidence.", "The gap depends on the order: in r²SCAN and on the same k-points, another state, with a net moment of 14.0 μB per formula unit, has a gap that is 0.17 eV narrower."]}, "run_times": {"this_property": ["HSE06 single point (32 atoms, 16 k-points, spin-polarised): 2.0 min on 16 vCPUs (AMD EPYC).", "HSE06 DFPT permittivity and Born charges with their ground state (32 atoms, 16 k-points, spin-polarised): 37 min on 32 vCPUs (AMD EPYC).", "Together these used 20 vCPU-hours."]}}